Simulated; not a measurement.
{"formula": "CoRh4Ga3", "space_group": "Pmmm", "property": "magnetocrystalline anisotropy and orbital moments", "method": {"name": "r²SCAN with spin–orbit coupling, in the projected form, by second variation, summed by tetrahedra", "program": "dft", "known_error": "On 20 ferromagnetic metals in our tests, given their measured structures and orders, it had the measured easy direction for 16 and the anisotropy constant within a factor of two for 10, but another order can reverse its sign. r²SCAN has no unique form for spins that can tilt. On 60 random magnets with small cells, in the DFT code but with smearing, older PAW data and coarser k-meshes, the spin–orbit part in its multicollinear form, which we trust less, differed from the projected form's by a median of 21%, and had the other sign for 6. In the projected form, second variation came within 10% of self-consistent runs for 56 of the 58 of those that had both."}, "notes": ["The anisotropy is for 0 K, and includes the dipolar energy. We haven't tested the orbital moments against measurements.", "An element's sites are numbered as they come in the structure.", "The remaining notes are on the crystal's structure and ground state.", "r²SCAN puts the magnetic metals Cr, Fe and Co too low in energy beside many of their compounds, so one that has been made can seem unstable, most of all where that element is among its competing phases.", "r²SCAN can give a metal moments that are too large, or that the real one lacks, and can choose the wrong order."], "structure": {"cell": {"a": 2.995, "b": 4.213, "c": 8.462}, "sites": [["Co", "1a", 0, 0, 0], ["Rh", "1f", 0.5, 0.5, 0], ["Rh", "1h", 0.5, 0.5, 0.5], ["Rh", "2s", 0.5, 0, 0.2557], ["Ga", "1c", 0, 0, 0.5], ["Ga", "2r", 0, 0.5, 0.2417]], "relaxed_in": "r²SCAN", "starting_structure": "a calculated one from the Alexandria database"}, "values": {"anisotropy_constant_MJ_per_m3": 0.17, "anisotropy_energy_meV_per_magnetic_atom": 0.11, "easy_axis": "a", "hard_axis": "b", "direction_is_clear_of_the_k_point_error": true, "orbital_moments_μB": {"spins along a": {"Co": 0.112, "Rh3": -0.001}, "spins along c": {"Co": 0.113, "Rh3": 0.003}}}, "ground_state": {"method": "r²SCAN", "program": "dft", "energy_above_hull_meV_per_atom": 16, "magnetic_order": "antiferromagnetic"}, "notes_on_the_results": {"notes": ["In the calculated order, spins are parallel out to 3.00 Å, and opposed in all of the Co–Co pairs at 4.21 Å and in all at 5.17 Å. The real crystal's pattern can be another.", "Spin–orbit coupling is added to the collinear state by second variation. In r²SCAN the spin moments within atomic spheres are Co ±2.17, Rh3 ±0.09 μB.", "The easiest direction is a. Spins along c cost 0.110 meV per magnetic atom more, and along b, the hardest, 0.169. The barrier between the first two is K = 0.165 MJ/m³, to within about 0.031 from the k-points and how they are summed.", "In meV per magnetic atom, the energy along c less that along a is made of +0.100 from spin–orbit coupling in second variation with smearing, −0.011 from removing the smearing and +0.021 from the dipolar fields between the atoms (without a sample's shape). Half the change in each element's spin–orbit energy is Co −0.003, Rh +0.114, Ga −0.005. That splits what two elements cause together equally between them, and would add up to the first part if second order were exact.", "Orbital moments are means over a site's atoms, projected on orthogonalised (Löwdin) atomic orbitals, in second variation, and positive where parallel to the atom's spin.", "The dipolar part is summed over the spin density of the run without spin–orbit coupling. It leaves out each atom's field on itself, taking an atom to be all the points that lie nearest to it. With touching spheres as the atoms, it would be +0.020 meV per magnetic atom, in place of +0.021.", "In its projected form, r²SCAN sees the spin density only along the direction that is being tested, so a tilt of the spins away from that direction has no exchange field.", "By the DFT code's own check, the state without spin–orbit coupling may be unstable. No lower one was sought, and it could have another anisotropy.", "The finest k-mesh has 2,160 points. The directions' energies are summed on it by tetrahedra, which have no smearing but converge more slowly with the k-mesh. The density, the spin and orbital moments and the elements' shares have a Gaussian smearing of 0.1 eV. The PAW data and the cutoff, of 561 eV, are the defaults of the DFT code."]}, "run_times": {"this_property": ["r²SCAN single point (16 atoms, 270 k-points, spin-polarised): 49 s on 8 vCPUs (Intel Xeon).", "NumPy and SciPy, dipolar sum over the spin density: 6 s on 8 vCPUs (Intel Xeon).", "r²SCAN single point with force-theorem magnetic anisotropy, continued from the converged state (16 atoms, 270 k-points, 2,160-point k-mesh for the non-self-consistent bands, spin-polarised): 6.9 min on 8 vCPUs (Intel Xeon).", "Together these used 63 vCPU-minutes."]}}